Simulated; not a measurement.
{"formula": "Sr3TeS2", "space_group": "Immm", "property": "point defect", "of": {"defect": "Li on Sr's site", "site": ["Sr", "2a", 0, 0, 0]}, "method": {"name": "HSE06 supercell at one k-point, with the atoms held where r²SCAN+rVV10 left them after a search in PBEsol, and corrected for its size", "program": "VASP 6.6.1, with our DFT code for the band gap and the permittivities, and pydefect 0.10.1 for the correction", "known_error": "Only two deep acceptors' levels were checked, which were 0.06 and 0.13 eV deeper than measured; it binds localised holes less deeply than our study in r²SCAN, by up to 2 eV in the widest gaps."}, "notes": ["Charges from +1 to −1 were calculated, in a supercell of 48 atoms whose images lie 10.8 Å apart. There, at one mean-value k-point, away from Γ, VASP relaxed eleven defect structures with PBEsol, and then, with r²SCAN+rVV10, the best at each charge that the defect held. A relaxation stops, often at its first step in the second functional, once it is predicted to gain under 4 meV more in the first or 8 meV in the second, and that gain is counted. One that runs out of steps may have up to 50 meV left. The size correction (after Kumagai and Oba) uses a static permittivity of 10.6 to 14.2 by axis. Of two sites it is on the one that is lowest at a charge of −1, by 0.07 eV in PBEsol. Its other charges were started only there, and on another site its levels may differ.", "Only the nearest neighbours are listed, so longer bonds may be left out.", "The remaining notes are on the crystal's structure and ground state.", "The gap in r²SCAN+rVV10 is typically 20 to 30% too narrow, by our tests.", "With spin–orbit coupling a gap in r²SCAN+rVV10 is usually too narrow, so it needn't be nearer the real one than the gap without."], "caution": "Some of these results are doubtful; see the notes after them.", "structure": {"cell": {"a": 4.384, "b": 6.296, "c": 13.246}, "sites": [["Sr", "2a", 0, 0, 0], ["Sr", "4i", 0, 0, 0.3176], ["Te", "2d", 0.5, 0, 0.5], ["S", "4j", 0.5, 0, 0.165]], "relaxed_in": "r²SCAN+rVV10", "starting_structure": "a calculated one from the Alexandria database"}, "values": {"host_band_gap_eV": 2.65, "stable_charges": [0, -1], "further_charges_may_be_stable": true, "transition_levels": [{"charges": "0/-1", "above_valence_band_eV": null, "below_conduction_band_eV": null}]}, "ground_state": {"method": "r²SCAN+rVV10", "program": "our DFT code", "energy_above_hull_meV_per_atom": 55, "magnetic_order": "none"}, "notes_on_the_results": {"notes": ["VASP then ran HSE06 on three of the defect's structures and on the perfect cell, with the atoms held. Those are the states that were stable in r²SCAN or might become so, and the hybrid hasn't tested any other charge. The valence-band top is the perfect cell's highest level, moved by r²SCAN's step from its k-point to the true top, and the gap of 2.6 eV is HSE06's by our DFT code. These values leave out spin–orbit coupling, which narrows the ground state's gap by 0.10 eV.", "As the Fermi level rises through the gap, the defect's charge goes from 0 to −1. (0/−1) isn't settled: at a charge of 0, the study in r²SCAN, with self-interaction taken out, traps its hole, and the hybrid binds it less than that study does, and by under 0.6 eV if at all, on a structure from that study. It isn't known whether the defect can turn positive.", "Counting from the valence-band top, the study from r²SCAN+rVV10's energies, in the same gap, has (0/−1) at 0.34 eV. That study's energy at a charge of 0 isn't plain r²SCAN's, whose self-interaction tends to spread a carrier. The trapped hole's energy is taken from its orbital, as calculated in the same structure without that carrier.", "At a charge of −1, it has 2 S at 2.64 Å and 2 Te at 3.05 to 3.11 Å, where Sr had 4 S at 3.10 Å and 2 Te at 3.15 Å (of which 2 S are now 3.83 Å away), and lies 0.8 Å off the site.", "With self-interaction taken out, the study in r²SCAN traps a hole 0.34 eV from the valence-band top, at a charge of 0. Methods can differ by half an eV or more on such a carrier, even on one structure.", "These further numbers aren't settled. A state at a charge of 0 isn't counted, since a carrier is bound less than in r²SCAN with its self-interaction taken out. If it is counted, then by HSE06's own states, at 0 and −1, (0/−1) lies 0.01 eV above the valence-band top.", "No starting structure put a second hole into the first one's distortion, so a state with two may lie lower than any here, which would deepen its level or add one.", "HSE06 often makes so wide a gap too narrow, by a few tenths of an eV or, in the widest, by over 2 eV, so levels may lie further from one edge or both than is given, and one just inside the true gap may be missed."]}, "run_times": {"this_property": ["Our DFT code, r²SCAN single point, 2 runs (6 atoms): 6 s (48 k-points) and 10 s (192 k-points) on 4 vCPUs (AMD EPYC).", "Our DFT code, r²SCAN single point with band energies, 3 runs (6 atoms): from 8 s (48 k-points, bands at 24 k-points) to 13 s (48 k-points, bands at 78 k-points) on 4 vCPUs, summing to 31 s.", "Our DFT code, HSE06 single point with band energies (6 atoms, 48 k-points, bands at 2 k-points): 45 s on 16 vCPUs (Intel Xeon).", "Our DFT code, r²SCAN DFPT Γ-point phonons, permittivity and Born charges with their ground state (6 atoms, 72 k-points, further k-points of its own for the field's response): 37 s on 16 vCPUs (Intel Xeon).", "pydefect, finite-size charge corrections, 21 runs: 2 to 4 s each on 4 vCPUs, summing to 59 s.", "Its runs, timed or not, include those on the perfect crystal, and the semilocal search for the defect's structures."]}}